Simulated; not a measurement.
{"formula": "BaScB12", "space_group": "Fm-3m", "property": "plasma frequency and Fermi velocity", "method": {"name": "r²SCAN", "program": "The DFT code and BoltzTraP2 26.3.1", "known_error": "In our tests on 28 metals, its plasma frequencies missed the measured ones by 13% in the median and were mostly too high, most of all in the magnets Fe and FeSn, at 1.7 and 2.6 times the measured."}, "notes": ["BoltzTraP2 interpolated the bands from 145 irreducible k-points. The sums over the Fermi surface are at 300 K, without spin–orbit coupling. The plasma frequency is Drude's, unscreened. All electrons are taken to have one mean free path λ, which isn't calculated. Correlations that make electrons heavier are left out."], "structure": {"cell": {"a": 8.324}, "sites": [["Ba", "4a", 0, 0, 0], ["Sc", "4b", 0.5, 0.5, 0.5], ["B", "48g", 0.1008, 0.25, 0.25]], "relaxed_in": "r²SCAN", "starting_structure": "a calculated one from the Alexandria database"}, "values": {"plasma_frequency_eV": 3.24, "rms_fermi_velocity_1e5_m_per_s": 6.31, "resistivity_times_mean_free_path_1e-16_ohm_m2": 29.9}, "ground_state": {"method": "r²SCAN", "program": "dft", "energy_above_hull_meV_per_atom": 86, "magnetic_order": "none"}, "notes_on_the_results": {"notes": ["On their own k-mesh, these sums have 0.10 states per eV and atom at the Fermi level."]}, "run_times": {"this_property": ["r²SCAN single point with band energies, 2 runs (14 atoms, 7×7×7 k-mesh): 7 s (bands at 29 k-points) and 10 s (bands at 56 k-points) on 4 vCPUs (Intel Xeon).", "r²SCAN single point with band energies, 3 runs (14 atoms, 7×7×7 k-mesh): from 8 s (bands at 145 k-points) to 11 s (bands at 320 k-points) on 16 vCPUs (Intel Xeon), summing to 30 s.", "BoltzTraP2, band interpolation and Boltzmann transport, 3 runs (14 atoms, 2 bands): from 3 s (56 irreducible k-points) to 5 s (145 irreducible k-points) on 4 vCPUs (AMD EPYC), summing to 13 s.", "Together these used 10 vCPU-minutes."]}}